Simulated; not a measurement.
{"material": "Li(110) on C-ended W₂C(110) (ζ-Fe₂N structure)", "family": "metal films on conducting carbides and nitrides", "design": {"metal": "Li(110)", "substrate": "W2C(110):C"}, "interface": "Li(110) on C-ended W₂C(110) (ζ-Fe₂N structure)", "metal_structure": "bcc", "model": "A clean film on a clean face, at 0 K. It is strained to a common cell with at least six of its atoms to a layer, and never to a smaller one or a multiple of that, even where the two lattices match, so it usually meets the face at many different sites. The work of adhesion is the work to part them, or twice the metal's surface energy if that is less. The contact angle follows from it by the Young–Dupré equation.", "method": "r²SCAN+rVV10 with PAW at 450 eV, in the DFT code. The learned potential PET-MAD searched for the face's reconstruction and the film's placing, and DFT relaxed the lowest that it found, with the ceramic's lower half held and the film's outer layers rigid. There is no dipole correction. Each material's crystal and surface energy, and an insulator's band edges, were calculated once beforehand, and aren't among this design's timed runs.", "check_against_measurements": {"summary": "The work of adhesion was compared with published wetting, mostly read at second hand (Samsonov 1980, Xiao 1996, Nicholas 1998, Frage 2002, and others). Nearly all is of liquid drops, whose works were divided by 0.78, the median ratio of the liquids' measured tensions to the calculated surface energies. Only six pairs on these crystals were scored, too few for a verdict. Changes between Ag, Cu, Co and Ni on TiN were 0.89 J/m² off, against 1.68 for predicting none. The one change of substrate was 2.7 J/m² off, against a single doubtful angle for Co on ZrN, so the least change is supported only for a change of metal. On TiN and TiC, Ag, Cu, Co and Sn came out 0.5 to 1.2 J/m² too high. Pairs that reacted in the laboratory or were disputed were left out, though some are allowed here, such as Co on TiC. The angle was not scored, and the height is unchecked. Those six are all on the rock salt structure. Two that were found later, Cu on Mo₂C and Ag on Ti₂SnC, were missed by 0.1 and 0.2 J/m². The second was calculated to wet fully, so its value is just twice silver's surface energy. The other structures are unchecked, as are films of Sb, Bi and compounds.", "properties": {"work of adhesion": {"bar": "missed, with an error in a change of 1.30 J/m² where at most 0.45 was allowed, on 4 independent changes where 8 were needed", "least_change_taken_as_resolved": "1.5 J/m²"}}}, "warnings": ["This face's ending names its highest atoms, or an ionic crystal's highest cation, which needn't make up its whole outer plane."], "caution": "Some of these results are doubtful; see the notes after them.", "work_of_adhesion_J_per_m2": 1.1, "work_to_part_J_per_m2": 2.55, "work_to_part_before_sides_relax_J_per_m2": 3.05, "work_to_part_by_PET_MAD_J_per_m2": 2.39, "given_back_as_sides_relax_J_per_m2": {"film": 0.36, "ceramic": 0.15}, "contact_angle_degrees": 0, "metal_surface_energy_J_per_m2": 0.55, "ceramic_surface_energy_mean_of_both_faces_J_per_m2": 3.34, "first_layer_above_highest_ceramic_atom_angstrom": 1.46, "first_layer_to_nearest_ceramic_atom": {"Li–W": {"least_angstrom": 2.85, "mean_angstrom": 2.95, "film_atoms": 9, "film_atoms_near_the_least": 9, "near_means_within_angstrom": 0.35}, "Li–C": {"least_angstrom": 1.98, "mean_angstrom": 2.18, "film_atoms": 9, "film_atoms_near_the_least": 8, "near_means_within_angstrom": 0.35}}, "in_the_top_angstrom_of_a_cell_of_the_bare_face": "4 C and 2 W", "area_angstrom2": 79.8, "film_principal_strains": [0.042, -0.003], "angle_as_laid_between_film_shortest_in_plane_bond_and_face_shortest_repeat_degrees": 16.5, "k_mesh": [3, 3, 1], "crystals": ["W₂C is indexed in Pbcn, with a = 4.710 Å, b = 6.064 Å, c = 5.195 Å, as DFT relaxed it. It started from the Materials Project's entry mp-2034, which PET-MAD relaxed first."], "structure_relaxed_by_PET_MAD": {"cell_angstrom": [[7.679, -5.195, 0.0], [7.679, 5.195, 0.0], [0.0, 0.0, 30.271]], "elements": ["W", "W", "W", "W", "C", "C", "C", "C", "C", "C", "C", "C", "W", "W", "W", "W", "W", "W", "W", "W", "W", "W", "W", "W", "W", "W", "W", "W", "C", "C", "C", "C", "C", "C", "C", "C", "W", "W", "W", "W", "W", "W", "W", "W", "W", "W", "W", "W", "W", "W", "W", "W", "C", "C", "C", "C", "C", "C", "C", "C", "W", "W", "W", "W", "W", "W", "W", "W", "W", "W", "W", "W", "Li", "Li", "Li", "Li", "Li", "Li", "Li", "Li", "Li", "Li", "Li", "Li", "Li", "Li", "Li", "Li", "Li", "Li", "Li", "Li", "Li", "Li", "Li", "Li", "Li", "Li", "Li", "Li", "Li", "Li", "Li", "Li", "Li", "Li", "Li", "Li"], "positions_angstrom": [[10.64, -2.094, 15.55], [2.973, -2.091, 15.547], [6.799, 4.698, 15.547], [6.813, -0.504, 15.537], [8.742, -1.278, 15.738], [8.738, 3.92, 15.732], [12.57, -1.314, 15.735], [4.903, -1.316, 15.741], [3.679, 1.305, 14.846], [11.357, 1.303, 14.849], [7.528, 1.3, 14.859], [7.52, -3.897, 14.851], [1.762, 0.436, 14.66], [9.442, 0.434, 14.661], [5.609, 2.155, 14.686], [5.604, -3.038, 14.67], [12.086, -0.38, 13.86], [4.41, -0.379, 13.862], [8.249, -2.22, 13.855], [8.245, 2.979, 13.86], [3.212, 2.197, 12.909], [10.888, 2.196, 12.908], [7.05, 0.407, 12.904], [7.046, -4.792, 12.908], [9.7, -0.401, 12.031], [2.022, -0.402, 12.031], [5.861, 3.0, 12.034], [5.862, -2.196, 12.033], [11.631, -1.278, 11.977], [3.952, -1.278, 11.978], [7.792, -1.317, 11.977], [7.791, 3.878, 11.978], [6.624, 1.298, 11.041], [6.624, -3.898, 11.04], [2.786, 1.303, 11.04], [10.464, 1.303, 11.04], [4.7, 0.436, 11.032], [12.379, 0.436, 11.031], [8.539, -3.032, 11.027], [8.54, 2.164, 11.027], [7.377, 4.774, 10.085], [7.377, -0.422, 10.085], [11.216, -2.176, 10.085], [3.537, -2.176, 10.085], [6.082, 2.163, 9.182], [6.082, -3.032, 9.182], [2.242, 0.434, 9.183], [9.921, 0.434, 9.183], [12.62, -0.327, 8.243], [4.942, -0.327, 8.243], [8.781, -2.272, 8.242], [8.781, 2.923, 8.242], [6.859, 3.91, 8.284], [6.859, -1.285, 8.284], [10.698, -1.313, 8.284], [3.019, -1.313, 8.284], [3.2, 1.137, 5.502], [10.879, 1.137, 5.502], [7.039, 1.46, 5.5], [7.039, -3.735, 5.5], [7.689, 0.428, 7.279], [7.689, -4.768, 7.279], [3.85, 2.17, 7.279], [11.529, 2.17, 7.279], [10.107, -0.471, 6.526], [2.428, -0.471, 6.526], [6.268, 3.07, 6.526], [6.268, -2.126, 6.526], [9.094, -3.071, 5.757], [9.094, 2.124, 5.757], [5.256, 0.473, 5.756], [12.934, 0.473, 5.756], [16.761, -5.683, 17.556], [14.062, -4.687, 18.157], [13.005, -7.312, 17.521], [12.824, -2.072, 17.544], [11.765, -4.804, 16.652], [15.736, -2.974, 16.694], [8.032, -3.023, 16.669], [16.771, -0.437, 17.493], [19.51, -4.782, 16.66], [18.632, -5.598, 19.854], [15.928, -3.902, 20.063], [15.117, -7.082, 19.83], [13.402, -2.365, 20.157], [12.06, -5.355, 19.951], [10.585, -7.928, 18.716], [10.293, -3.164, 18.845], [8.776, -5.897, 20.172], [6.38, -4.76, 18.758], [16.661, -6.2, 22.314], [14.101, -4.468, 22.314], [13.248, -7.354, 22.314], [11.542, -2.736, 22.314], [10.689, -5.622, 22.314], [17.514, -3.313, 22.314], [8.129, -3.891, 22.314], [14.955, -1.582, 22.314], [20.074, -5.045, 22.314], [18.368, -5.622, 24.771], [15.808, -3.891, 24.771], [14.955, -6.777, 24.771], [13.248, -2.159, 24.771], [12.395, -5.045, 24.771], [11.542, -7.931, 24.771], [9.836, -3.313, 24.771], [8.982, -6.2, 24.771], [6.423, -4.468, 24.771]]}, "structure_relaxed_by_DFT": {"cell_angstrom": [[7.679, -5.195, 0.0], [7.679, 5.195, 0.0], [0.0, 0.0, 30.271]], "elements": ["W", "W", "W", "W", "C", "C", "C", "C", "C", "C", "C", "C", "W", "W", "W", "W", "W", "W", "W", "W", "W", "W", "W", "W", "W", "W", "W", "W", "C", "C", "C", "C", "C", "C", "C", "C", "W", "W", "W", "W", "W", "W", "W", "W", "W", "W", "W", "W", "W", "W", "W", "W", "C", "C", "C", "C", "C", "C", "C", "C", "W", "W", "W", "W", "W", "W", "W", "W", "W", "W", "W", "W", "Li", "Li", "Li", "Li", "Li", "Li", "Li", "Li", "Li", "Li", "Li", "Li", "Li", "Li", "Li", "Li", "Li", "Li", "Li", "Li", "Li", "Li", "Li", "Li", "Li", "Li", "Li", "Li", "Li", "Li", "Li", "Li", "Li", "Li", "Li", "Li"], "positions_angstrom": [[10.692, -2.088, 15.552], [3.024, -2.089, 15.563], [6.855, 4.693, 15.553], [6.862, -0.509, 15.547], [8.786, -1.288, 15.752], [8.785, 3.915, 15.755], [12.617, -1.3, 15.75], [4.947, -1.307, 15.762], [3.694, 1.316, 14.827], [11.372, 1.318, 14.825], [7.542, 1.286, 14.834], [7.534, -3.909, 14.83], [1.765, 0.412, 14.622], [9.447, 0.412, 14.624], [5.609, 2.183, 14.648], [5.606, -3.008, 14.625], [12.103, -0.383, 13.826], [4.429, -0.385, 13.829], [8.27, -2.216, 13.822], [8.261, 2.984, 13.829], [3.254, 2.184, 12.896], [10.93, 2.184, 12.892], [7.091, 0.42, 12.891], [7.09, -4.78, 12.896], [9.711, -0.413, 12.002], [2.032, -0.415, 12.001], [5.872, 3.011, 12.005], [5.872, -2.183, 12.002], [11.637, -1.277, 11.955], [3.958, -1.275, 11.956], [7.797, -1.32, 11.956], [7.796, 3.874, 11.957], [6.634, 1.298, 11.03], [6.634, -3.899, 11.03], [2.794, 1.302, 11.031], [10.473, 1.302, 11.03], [4.706, 0.44, 11.023], [12.384, 0.44, 11.023], [8.546, -3.037, 11.023], [8.546, 2.16, 11.023], [7.377, 4.774, 10.085], [7.377, -0.422, 10.085], [11.216, -2.176, 10.085], [3.537, -2.176, 10.085], [6.082, 2.163, 9.182], [6.082, -3.032, 9.182], [2.242, 0.434, 9.183], [9.921, 0.434, 9.183], [12.62, -0.327, 8.243], [4.942, -0.327, 8.243], [8.781, -2.272, 8.242], [8.781, 2.923, 8.242], [6.859, 3.91, 8.284], [6.859, -1.285, 8.284], [10.698, -1.313, 8.284], [3.019, -1.313, 8.284], [3.2, 1.137, 5.502], [10.879, 1.137, 5.502], [7.039, 1.46, 5.5], [7.039, -3.735, 5.5], [7.689, 0.428, 7.279], [7.689, -4.768, 7.279], [3.85, 2.17, 7.279], [11.529, 2.17, 7.279], [10.107, -0.471, 6.526], [2.428, -0.471, 6.526], [6.268, 3.07, 6.526], [6.268, -2.126, 6.526], [9.094, -3.071, 5.757], [9.094, 2.124, 5.757], [5.256, 0.473, 5.756], [12.934, 0.473, 5.756], [16.791, -5.678, 17.57], [14.048, -4.707, 18.172], [13.029, -7.36, 17.531], [12.853, -2.048, 17.57], [11.77, -4.81, 16.639], [15.727, -2.971, 16.69], [8.022, -2.995, 16.666], [16.796, -0.404, 17.512], [19.504, -4.789, 16.647], [18.65, -5.6, 19.874], [15.922, -4.005, 20.071], [15.125, -7.063, 19.83], [13.39, -2.458, 20.182], [12.02, -5.498, 19.913], [10.569, -7.983, 18.696], [10.303, -3.174, 18.958], [8.741, -6.013, 20.159], [6.349, -4.73, 18.928], [16.649, -6.212, 22.304], [14.089, -4.48, 22.304], [13.236, -7.366, 22.304], [11.53, -2.748, 22.304], [10.676, -5.635, 22.304], [17.502, -3.326, 22.304], [8.117, -3.903, 22.304], [14.942, -1.594, 22.304], [20.062, -5.057, 22.304], [18.355, -5.635, 24.76], [15.796, -3.903, 24.76], [14.943, -6.789, 24.76], [13.236, -2.171, 24.76], [12.383, -5.057, 24.76], [11.53, -7.944, 24.76], [9.823, -3.326, 24.76], [8.97, -6.212, 24.76], [6.411, -4.48, 24.76]]}, "work_of_adhesion_is_capped": "The calculated work to part is larger than the metal's own work of cohesion, so the work of adhesion is the latter. The work to part is the interface's, and a margin of under about 0.1 J/m² doesn't settle which would break first.", "notes_on_the_results": {"warnings": ["The first layer's atoms have moved sideways against one another by 1.1 Å in rms, so that layer has turned or rearranged under the rest of the film, and the results are for that structure. In PET-MAD this placing takes 2.39 J/m² to part, against a median of 2.38 for all 16."]}, "run_times": ["search of a film's placings with PET-MAD (108 atoms): 70 s on 16 vCPUs (Intel Xeon).", "r²SCAN+rVV10 relaxation of a slab, 5 runs (36 to 108 atoms): 15 to 246 s each on 16 vCPUs (AMD EPYC)."]}